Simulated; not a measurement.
{"formula": "Ca4Zn", "space_group": "I4/mmm", "property": "plasma frequency and Fermi velocity", "method": {"name": "r²SCAN", "program": "The DFT code and BoltzTraP2 26.3.1", "known_error": "In our tests on 28 metals, its plasma frequencies missed the measured ones by 13% in the median and were mostly too high, most of all in the magnets Fe and FeSn, at 1.7 and 2.6 times the measured."}, "notes": ["BoltzTraP2 interpolated the bands from 741 irreducible k-points. The sums over the Fermi surface are at 300 K, without spin–orbit coupling. The plasma frequency is Drude's, unscreened. All electrons are taken to have one mean free path λ, which isn't calculated. Correlations that make electrons heavier are left out."], "values": {"plasma_frequency_eV": 4.12, "rms_fermi_velocity_1e5_m_per_s": 4.71, "resistivity_times_mean_free_path_1e-16_ohm_m2": 15.5, "lowest_plasma_frequency_eV": 3.92, "highest_plasma_frequency_eV": 4.51, "resistivity_times_mean_free_path_along_best_axis_1e-16_ohm_m2": 13.3, "resistivity_times_mean_free_path_along_worst_axis_1e-16_ohm_m2": 17.0}, "structure": {"cell": {"a": 3.777, "c": 24.702}, "sites": [["Ca", "4e", 0, 0, 0.1907], ["Ca", "4e", 0, 0, 0.4292], ["Zn", "2a", 0, 0, 0]], "relaxed_in": "r²SCAN", "starting_structure": "a calculated one from the Alexandria database"}, "ground_state": {"method": "r²SCAN", "program": "dft", "energy_above_hull_meV_per_atom": 9, "magnetic_order": "none"}, "notes_on_the_results": {"notes": ["The plasma frequency is 3.92 eV in the ab plane and 4.51 along c, with a root mean square of 4.12. On their own k-mesh, these sums have 1.04 states per eV and atom at the Fermi level.", "The resistivity times λ is 17.0 × 10⁻¹⁶ Ω m² in the ab plane and 13.3 along c, with a harmonic mean of 15.5."]}, "run_times": {"this_property": ["r²SCAN single point with band energies, 2 runs (5 atoms, 256 k-points): 16 s (bands at 51 k-points) and 23 s (bands at 119 k-points) on 4 vCPUs (AMD EPYC).", "r²SCAN single point with band energies, 5 runs (5 atoms, 256 k-points): from 11 s (bands at 273 k-points) to 26 s (bands at 741 k-points) on 16 vCPUs (AMD EPYC), summing to 80 s.", "BoltzTraP2, band interpolation and Boltzmann transport, 4 runs (5 atoms): from 5 s (5 bands, 51 irreducible k-points) to 8 s (6 bands, 741 irreducible k-points) on 4 vCPUs (Intel Xeon), summing to 25 s.", "Together these used 26 vCPU-minutes."]}}